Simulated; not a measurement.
{"formula": "U3CrSb5", "space_group": "P6_3/mcm", "property": "Bader charges", "method": {"name": "r²SCAN, with Bader's analysis of the density", "program": "our DFT code", "known_error": "In our tests on over 100 crystals, our DFT code's and VASP's mean charges of an element differed by 0.01 e in the median, and by about 0.3 e at most, in perchlorates, where our DFT code's match a calculation with all the electrons."}, "notes": ["Sites are numbered by element in the order of the structure's list, and are given only where an element's atoms differ by 0.05 e or more.", "A Bader charge is not an oxidation state: in a salt it's usually smaller, and in an alloy it also counts how the atoms share the space.", "Our own script averages the atoms' charges, and gives any maximum of the density on a bond between two like atoms of a non-metal or metalloid to those atoms.", "Electrons between the atoms, as in an electride, count as an atom's unless the density has a maximum there.", "The values leave out spin–orbit coupling.", "The remaining notes are on the crystal's structure and ground state.", "A partly filled 5f shell has several states in r²SCAN, and a calculation can end in one that is up to 0.1 eV per atom above the lowest, with another gap and another ranking of the magnetic orders. In our tests, r²SCAN's volumes for metals with moments on uranium ran from 4% too small to 7% too large.", "DFT can miss strong correlation in the 5f bands of uranium, so the real states at the Fermi level may be quite different.", "r²SCAN can give a metal moments that are too large, or that the real one lacks, and can choose the wrong order."], "caution": "The crystal's structure or ground state is in some doubt; see the notes after the results.", "values": {"mean_charges_e": {"U": 1.4, "Cr": 0.74, "Sb": -0.99}, "charges_of_unlike_sites_e": {"Sb1": -0.88, "Sb2": -1.06}, "mean_basin_volumes_Å3": {"U": 22.8, "Cr": 13.3, "Sb": 29.7}}, "structure": {"cell": {"a": 9.258, "c": 6.199}, "sites": [["U", "6g", 0.3867, 0, 0.25], ["Cr", "2b", 0, 0, 0], ["Sb", "4d", "1/3", "2/3", 0], ["Sb", "6g", 0.7431, 0, 0.25]], "relaxed_in": "r²SCAN", "starting_structure": "a calculated one from the Materials Project"}, "ground_state": {"method": "r²SCAN", "program": "our DFT code", "energy_above_hull_meV_per_atom": 0, "magnetic_order": "ferromagnetic"}, "notes_on_the_results": {"notes": ["The remaining notes are on the crystal's structure and ground state.", "The ground state's moments on uranium are the spins alone, without the orbital moments that spin–orbit coupling brings. The real moments on uranium, and their order, may be quite different, and in many such metals they vanish."]}, "run_times": {"this_property": ["Our DFT code, r²SCAN single point with Bader charges (18 atoms, 216 k-points, spin-polarised): 2.9 min on 16 vCPUs (AMD EPYC)."]}}